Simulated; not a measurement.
{"formula": "BaDyFe4O7", "space_group": "P1", "property": "dielectric response", "method": {"name": "r²SCAN+U (U = 2.5 eV on Fe) finite displacements for the vibrations and the Born charges, by forces and Berry phases, and HSE06 perturbation theory for the electronic permittivity, at 0 K, in its magnetic order", "program": "our DFT code", "known_error": "In our tests of this method on magnetic insulators in which HSE06 gave a value, most of them with a U, the electronic permittivity was typically 5% from the measured one (12 crystals, whose mean errors reached 10%), and the static one typically 7% (15, many measured at room temperature, whose mean errors reached 21%), but no tested crystal had 4f in the core."}, "notes": ["Perturbation theory here doesn't take r²SCAN with spin, so the electronic permittivity is HSE06's, on the same structure.", "The indices and the reflectance, at normal incidence, hold well below the gap and above the vibrations, and the polarisability is by Clausius and Mossotti's relation. A single permittivity is a mean over directions, and the single index and the reflectance follow from the mean electronic permittivity. The principal indices are listed lowest first, and the birefringence is their spread.", "Tensors have x along a and y in the plane of a and b, and a Born tensor is that of the atom at its site's listed position, with a row for each direction of the field. An element's sites are numbered in the structure's order.", "The listed frequencies are harmonic, at Γ and transverse, with each degenerate set given once. Stability away from Γ wasn't calculated.", "The static permittivity is for a cell that keeps its shape, so it leaves out any part from a piezoelectric strain.", "The remaining notes are on the crystal's structure and ground state.", "Dy is calculated as trivalent, with its 4f electrons held in the core, so their moment and levels are left out. Its PAW file is pslibrary's, regenerated with an added f projector that was set by agreement with VASP.", "In our tests on oxides, the gap in r²SCAN with a U missed measured ones by 0.5 eV on average, and was about as often too wide as too narrow.", "r²SCAN+U can choose the wrong magnetic order, or give one to a crystal that really has none.", "With a U, an order of the d orbitals can distort a crystal far more than it really does."], "caution": "Some of these results are doubtful; see the notes after them.", "structure": {"cell": {"a": 6.166, "b": 6.319, "c": 6.326, "alpha": 118.41, "beta": 118.28, "gamma": 91.64}, "sites": [["Ba", "1a", 0, 0, 0], ["Dy", "1a", 0.2619, 0.759, 0.4994], ["Fe", "1a", 0.1282, 0.3603, 0.7472], ["Fe", "1a", 0.6144, 0.8694, 0.2494], ["Fe", "1a", 0.6202, 0.3909, 0.7], ["Fe", "1a", 0.6507, 0.3621, 0.2404], ["O", "1a", 0.0023, 0.0027, 0.5671], ["O", "1a", 0.0175, 0.5271, 0.0004], ["O", "1a", 0.0407, 0.4389, 0.4701], ["O", "1a", 0.4431, 0.0303, 0.4478], ["O", "1a", 0.5023, 0.4904, 0.981], ["O", "1a", 0.5359, 0.9899, 0.9817], ["O", "1a", 0.5822, 0.5855, 0.53]], "relaxed_in": "r²SCAN+U (U = 2.5 eV on Fe)", "starting_structure": "a calculated one from the Materials Project"}, "values": {"static_permittivity": 18.9, "electronic_permittivity": 4.39, "ionic_permittivity": 14.5, "refractive_index": 2.09, "principal_refractive_indices": [2.044, 2.065, 2.173], "birefringence": 0.129, "reflectance_below_the_gap": 0.125, "electronic_polarisability_Å3_per_formula_unit": 22.8, "static_permittivity_tensor": [[19.2, 2.9, -0.3], [2.9, 23.7, -2.2], [-0.3, -2.2, 13.8]], "electronic_permittivity_tensor": [[4.72, 0.03, 0.03], [0.03, 4.24, 0.04], [0.03, 0.04, 4.21]], "born_charges_e": [{"site": "Ba", "mean": 2.74, "tensor": [[2.79, -0.09, 0.08], [0.17, 2.53, -0.02], [0.07, 0.04, 2.9]]}, {"site": "Dy", "mean": 4.36, "tensor": [[4.4, 0.16, -0.2], [-0.12, 4.44, -0.07], [-0.14, -0.08, 4.25]]}, {"site": "Fe1", "mean": 3.01, "tensor": [[3.66, 0.19, 0.52], [-0.08, 2.56, 0.02], [0.07, 0.04, 2.8]]}, {"site": "Fe2", "mean": 2.28, "tensor": [[2.12, 0.09, -0.18], [0.15, 2.66, 0.02], [-0.04, 0.14, 2.05]]}, {"site": "Fe3", "mean": 1.85, "tensor": [[1.2, -0.23, -0.13], [0.34, 2.28, 0.11], [-0.04, 0.13, 2.07]]}, {"site": "Fe4", "mean": 2.16, "tensor": [[1.81, -0.16, -0.01], [-0.22, 2.32, 0.13], [-0.01, 0.12, 2.36]]}, {"site": "O1", "mean": -2.37, "tensor": [[-2.4, 0.39, -0.17], [0.21, -2.72, -0.37], [-0.13, -0.35, -2.0]]}, {"site": "O2", "mean": -2.12, "tensor": [[-1.89, 0.11, 0.08], [0.03, -1.56, -0.05], [0.2, -0.01, -2.91]]}, {"site": "O3", "mean": -2.43, "tensor": [[-2.59, -0.57, -0.18], [-0.51, -2.49, 0.29], [-0.01, 0.49, -2.2]]}, {"site": "O4", "mean": -2.37, "tensor": [[-2.44, -0.34, 0.26], [-0.56, -2.66, -0.1], [0.03, -0.26, -2.01]]}, {"site": "O5", "mean": -2.44, "tensor": [[-2.7, -0.25, -0.28], [0.05, -2.32, -0.11], [-0.26, 0, -2.29]]}, {"site": "O6", "mean": -2.4, "tensor": [[-1.79, -0.18, 0.16], [0.15, -2.53, -0.04], [-0.03, -0.15, -2.88]]}, {"site": "O7", "mean": -2.27, "tensor": [[-2.15, 0.88, 0.05], [0.38, -2.52, 0.18], [0.3, -0.1, -2.15]]}], "infrared_active_frequencies_cm-1": [56, 66, 89, 94, 101, 108, 115, 116, 127, 151, 158, 187, 198, 200, 205, 220, 235, 251, 282, 291, 300, 349, 386, 406, 409, 416, 441, 478, 481, 505, 510, 531, 542, 567, 588, 630], "permittivity_that_each_adds": [3.18, 0.5, 0.99, 0.65, 0.25, 0.26, 0.1, 0.1, 0.05, 0.17, 0.2, 1.13, 1.01, 0.79, 0.27, 0.25, 0.21, 0.59, 0.16, 0.23, 0.37, 0.68, 0.79, 0.02, 0.04, 0.37, 0.13, 0.29, 0.22, 0.12, 0.02, 0.11, 0.11, 0.07, 0.05, 0.01], "other_optical_frequencies_cm-1": [], "highest_polar_longitudinal_frequency_cm-1": 649}, "ground_state": {"method": "r²SCAN+U", "program": "our DFT code", "energy_above_hull_meV_per_atom": 50, "magnetic_order_without_4f_moments": "ferrimagnetic", "kind_of_order_is_decided_in_this_method": false}, "notes_on_the_results": {"notes": ["Of the 14.5 that the ions add to the mean permittivity, 3.18 comes from the vibration at 56 cm⁻¹ (kinetic energy 37% Fe, 36% O and 23% Ba). The polar vibrations' mean frequency, weighted by what each adds and taken over inverse squares, is 97 cm⁻¹.", "The lowest optical vibration's kinetic energy is 37% Fe, 36% O and 23% Ba, and the highest one's 98% O.", "Where the gap without exact exchange is narrow or closed, as it is here, HSE06's electronic permittivity can be far off.", "For comparison, the crystal was relaxed again and calculated wholly in PBEsol, with a U of 3.5 eV on Fe. Its volume there is 1.9% smaller. Its gap on the k-mesh is then 1.08 eV. That gives a mean electronic permittivity of 5.36 and a static one of 19.4, with the lowest vibration at 54 cm⁻¹. That relaxation, and any run in PBEsol with phonons or Berry phases, count in this record's times, but not in its values.", "The remaining notes are on the crystal's structure and ground state.", "The crystal's relaxation began in space group I-4 with 13 atoms in the primitive cell, and didn't keep that symmetry.", "Another structure of this formula, one from the Materials Project in space group P2_1, lies 5 meV per atom below the crystal.", "The lowest calculated mixture of competing phases rests on the fitted energy of Fe, with which that metal's compounds are usually off by 0.1 eV for each of its atoms, and seldom by over 0.3. Alloys and other metal-rich compounds of Fe are left out in r²SCAN+U, and one of them might lower the mixture.", "The magnetic order is undecided, since the lowest states are too close to rank with confidence."]}, "run_times": {"this_property": ["Our DFT code, r²SCAN+U finite-difference Γ-point phonons with their ground state (13 atoms, 108 k-points, spin-polarised): 50 min on 16 vCPUs (AMD EPYC).", "Our DFT code, r²SCAN+U single point with Berry-phase polarisation, 79 runs (13 atoms, 5×5×5 k-mesh, spin-polarised): 14 to 51 s each on 16 vCPUs, summing to 42 min.", "Our DFT code, HSE06 single point (13 atoms, 3×3×3 k-mesh, spin-polarised): 4.0 min on 16 vCPUs (Intel Xeon).", "Our DFT code, HSE06 DFPT permittivity and Born charges with their ground state (13 atoms, 3×3×3 k-mesh, spin-polarised): 75 min on 16 vCPUs (Intel Xeon).", "Our DFT code, PBEsol+U single point, 4 runs (spin-polarised): from 30 s (26 atoms, 32 k-points) to 3.2 min (26 atoms, 108 k-points) on 16 vCPUs, summing to 5.3 min.", "Our DFT code, PBEsol+U search for the lowest filling of the orbitals (26 atoms, 12 k-points, spin-polarised, light settings): 2.9 min on 4 vCPUs (Intel Xeon).", "Our DFT code, PBEsol+U relaxation (26 atoms, 32 k-points, spin-polarised, 8 steps): 8.5 min on 16 vCPUs (Intel Xeon).", "Our DFT code, PBEsol+U single point with band energies, 3 runs (13 atoms, 6×6×6 k-mesh, spin-polarised): from 59 s (bands at 15 k-points) to 85 s (bands at 228 k-points) on 16 vCPUs (Intel Xeon), summing to 3.6 min.", "Our DFT code, PBEsol+U DFPT Γ-point phonons, permittivity and Born charges with their ground state (13 atoms, 5×5×5 k-mesh, 6×6×6 k-mesh for the field's response in a reduced basis, spin-polarised): 80 min on 16 vCPUs (Intel Xeon).", "Together these used 72 vCPU-hours."]}}